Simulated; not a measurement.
{"formula": "Ho2Zn(SO4)2(TeO3)2", "space_group": "P-1", "property": "band gap", "method": {"name": "HSE06, without phonons or spin–orbit coupling, but for the values that name the coupling", "program": "our DFT code"}, "notes": ["Real 4f levels can lie within the gap, and absorb light below it.", "Coordinates of k are in the reciprocal axes of the conventional cell.", "The remaining notes are on the crystal's structure and ground state.", "Ho is calculated as trivalent, with its 4f electrons held in the core, so their moment and levels are left out. Its PAW file is pslibrary's, regenerated with an added f projector that was set by agreement with VASP.", "The ground state's values with spin–orbit coupling are our DFT code's without it, plus the changes that VASP finds in r²SCAN, since our DFT code can't add it with our PAW files that hold 4f electrons in the core."], "structure": {"cell": {"a": 5.232, "b": 7.776, "c": 8.055, "alpha": 64.27, "beta": 73.24, "gamma": 85.44}, "sites": [["Ho", "2i", 0.0775, 0.2518, 0.5177], ["Zn", "1a", 0, 0, 0], ["Te", "2i", 0.4847, 0.7255, 0.1625], ["S", "2i", 0.2408, 0.7538, 0.7483], ["O", "2i", 0.1092, 0.5913, 0.751], ["O", "2i", 0.1336, 0.77, 0.9304], ["O", "2i", 0.1785, 0.9249, 0.5865], ["O", "2i", 0.2479, 0.5593, 0.3958], ["O", "2i", 0.2487, 0.923, 0.1686], ["O", "2i", 0.2783, 0.1943, 0.7459], ["O", "2i", 0.4686, 0.2672, 0.2871]], "relaxed_in": "r²SCAN", "starting_structure": "a calculated one from the Materials Project"}, "values": {"band_gap_eV": 5.83, "gap_type": "indirect", "valence_top_at": "zone-boundary point k = (0, 0, 0.5)", "conduction_bottom_at": "zone-boundary point k = (0.5, −0.5, 0)", "least_direct_gap_eV": 5.96, "least_direct_gap_at": "zone-boundary point k = (0.5, 0, 0.5)", "band_gap_with_spin_orbit_eV": 5.79, "least_direct_gap_with_spin_orbit_eV": 5.91}, "ground_state": {"method": "r²SCAN", "program": "our DFT code", "energy_above_hull_meV_per_atom": 0, "band_gap_eV": 4.59, "band_gap_with_spin_orbit_eV": 4.54, "magnetic_order_without_4f_moments": "none"}, "notes_on_the_results": {"notes": ["The gap with spin–orbit coupling is HSE06's, less the 0.04 eV that the coupling takes from the gap in VASP's r²SCAN on this structure. That is only an estimate. The least direct gap with it is estimated in the same way. The coupling can't be added in our DFT code, since our PAW files with 4f electrons in the core are only scalar-relativistic."], "on_the_method": {"known_error": "In our tests on crystals other than halides to which it gave 4 to 6 eV, HSE06 missed 14 measured band gaps by 0.4 eV on average, nearly always too narrow, and 28 edges of absorption by as much, either way."}}, "run_times": {"this_property": ["Our DFT code, HSE06 single point with band energies (21 atoms, 24 k-points, bands at 5 k-points): 2.5 min on 16 vCPUs (AMD EPYC)."]}}